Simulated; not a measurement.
{"formula": "TaPdAu4", "space_group": "C2/m", "property": "plasma frequency and Fermi velocity", "method": {"name": "r²SCAN", "program": "The DFT code and BoltzTraP2 26.3.1", "known_error": "In our tests on 28 metals, its plasma frequencies missed the measured ones by 13% in the median and were mostly too high, most of all in the magnets Fe and FeSn, at 1.7 and 2.6 times the measured."}, "notes": ["BoltzTraP2 interpolated the bands from 595 irreducible k-points. The sums over the Fermi surface are at 300 K, without spin–orbit coupling. The plasma frequency is Drude's, unscreened. All electrons are taken to have one mean free path λ, which isn't calculated. Correlations that make electrons heavier are left out."], "structure": {"cell": {"a": 4.934, "b": 8.571, "c": 4.974, "beta": 106.11}, "sites": [["Ta", "2a", 0, 0, 0], ["Pd", "2d", 0, 0.5, 0.5], ["Au", "4g", 0, 0.3338, 0], ["Au", "4h", 0, 0.1613, 0.5]], "relaxed_in": "r²SCAN", "starting_structure": "a calculated one from the Alexandria database"}, "values": {"plasma_frequency_eV": 3.94, "rms_fermi_velocity_1e5_m_per_s": 4.44, "resistivity_times_mean_free_path_1e-16_ohm_m2": 15.9, "lowest_plasma_frequency_eV": 3.55, "highest_plasma_frequency_eV": 4.41, "resistivity_times_mean_free_path_along_best_axis_1e-16_ohm_m2": 12.7, "resistivity_times_mean_free_path_along_worst_axis_1e-16_ohm_m2": 21.3}, "ground_state": {"method": "r²SCAN", "program": "dft", "energy_above_hull_meV_per_atom": 78, "magnetic_order": "none"}, "notes_on_the_results": {"notes": ["The plasma frequency is 4.41 eV at 19° from the normal to the bc plane, 3.82 at 19° from c and 3.55 along b, with a root mean square of 3.94. On their own k-mesh, these sums have 0.51 states per eV and atom at the Fermi level.", "The resistivity times λ is 12.7 × 10⁻¹⁶ Ω m² at 7° from [101], 15.8 at 6° from [10−1] and 21.3 along b, with a harmonic mean of 15.9."]}, "run_times": {"this_property": ["r²SCAN single point with band energies, 3 runs (6 atoms, 8×8×8 k-mesh): from 9 s (bands at 222 k-points) to 31 s (bands at 320 k-points) on 16 vCPUs, summing to 52 s.", "BoltzTraP2, band interpolation and Boltzmann transport, 2 runs (6 atoms, 3 bands): 6 s (595 irreducible k-points) and 10 s (222 irreducible k-points) on 4 vCPUs (Intel Xeon).", "Together these used 15 vCPU-minutes."]}}